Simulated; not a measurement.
{"material": "amorphous Ge₂₄Sb₁₉Se₄₄S₁₃", "family": "infrared chalcogenide glasses", "design": {"base": "Se", "second": "Ge", "second_percent": 24, "third": "S", "third_percent": 13, "fourth": "Sb", "fourth_percent": 19}, "nominal_atomic_percent": {"Ge": 24.0, "S": 13.0, "Sb": 19.0, "Se": 44.0}, "method": "One cell of this glass, which learned potentials quenched from the melt and DFT then relaxed. One cell's values scatter about the glass's. The melts were cooled under a load, which was chosen to bring six trial glasses near their measured densities. So fast a quench leaves more disorder than a real glass has, and the composition may really crystallise or unmix. VASP then calculated the cells in r²SCAN+rVV10 at one k-point, without spin. A learned potential proposes how the ions follow a strain or a field, and directions in which it slides are pinned. That can leave one cell's modulus a fifth too high. The moduli are Voigt's averages, an upper bound. Neighbours are counted within 0.4 Å of the sum of their covalent radii but not across four-membered rings, and their means are over the atoms. The mean bond length averages each kind of bond's median. The formation energy is from the elements' crystals and molecules, with no correction. The electrons' responses are plain r²SCAN's. The spectrum is of independent electrons on a finer mesh, with the empty bands raised by HSE06's shift. Tauc's line is fitted where α is 100,000 to 400,000 per cm. The index is at 1550 nm, from that spectrum alone. The index leaves out the defects' absorption, below the Tauc gap or under 0.25 eV in r²SCAN. A nearly gapless cell's index can be a fifth from the others'.", "check_against_measurements": {"summary": "Against measurements on chalcogenide films and glasses, this method's mean error, and its root-mean-square error in a change, were: density 3% low and 4% (32 cases, and 1 with no value); Young's modulus 14% low and 20% (32 cases); index 7% high and 11% (18 cases); dielectric constant κ 4% high and 24% (8 cases, and 2 with no value); Tauc gap 22% low and 29% (27 cases). Over amorphous materials of all sorts, they were 1% high and 2% for 50 bond lengths, and 1% high and 13% for 53 coordination numbers. Between like materials the Tauc gap did no better than predicting no change. There were too few cases to judge dielectric constant κ. No formation energy or thermal conductivity was compared.", "properties": {"density": {"bar": "met", "least_change_taken_as_resolved": "10%"}, "Young's modulus": {"bar": "missed, with an error in a change of 20%, against a bar of 13% and 44% for predicting no change", "least_change_taken_as_resolved": "22%"}, "refractive index": {"bar": "missed, with an error in a change of 11%, against a bar of 3.5% and 22% for predicting no change", "least_change_taken_as_resolved": "13%"}, "mean bond length": {"bar": "missed, with an error in a change of 2.7% among films, against a bar of 2% and 22% for predicting no change", "least_change_taken_as_resolved": "4%"}, "mean coordination number": {"bar": "missed, with an error in a change of 13% (15% among films), against a bar of 10% and 69% for predicting no change", "least_change_taken_as_resolved": "17%"}}, "failed": {"Tauc gap, between like materials": "an error in a change of 29%, against a bar of 9% and 24% for predicting no change"}}, "atoms_in_the_cell": {"Ge": 25, "S": 13, "Sb": 20, "Se": 45}, "density_g_per_cm3": 4.674, "youngs_modulus_gpa": 21.882, "mean_coordination": 2.757, "mean_bond_length_angstrom": 2.497, "formation_energy_ev_per_atom": -0.179, "static_dielectric_constant": 18.442, "refractive_index": 3.096, "tauc_gap_ev": 1.202, "bulk_modulus_gpa": 18.278, "shear_modulus_gpa": 8.413, "electronic_dielectric_constant": 9.147, "hse06_gap_between_levels_at_gamma_ev": 1.271, "failures": [], "structure_from_the_learned_potential": {"cubic_cell_side_angstrom": 14.283, "positions_angstrom": {"Ge": [[8.726, 13.009, 10.669], [1.346, 12.466, 11.298], [10.68, 5.111, 11.04], [11.428, 14.079, 0.768], [7.41, 0.216, 7.75], [13.024, 14.026, 11.186], [7.498, 11.847, 3.627], [4.862, 14.027, 10.085], [11.883, 1.843, 10.173], [11.56, 10.992, 10.896], [1.946, 5.398, 1.976], [8.53, 5.967, 13.889], [2.627, 6.682, 9.381], [3.282, 10.17, 8.952], [7.538, 0.955, 4.125], [4.512, 9.72, 4.092], [0.288, 8.875, 10.7], [2.778, 9.643, 12.988], [11.591, 6.97, 4.527], [3.408, 0.164, 13.322], [12.925, 12.645, 3.048], [11.633, 2.453, 7.7], [9.483, 7.262, 5.651], [10.58, 10.127, 3.704], [9.469, 3.96, 4.803]], "S": [[3.418, 11.022, 11.062], [9.487, 11.425, 2.302], [9.008, 2.407, 3.249], [2.0, 12.795, 13.558], [11.128, 12.977, 11.99], [9.867, 6.835, 7.795], [0.011, 10.603, 12.099], [12.317, 11.201, 4.649], [11.515, 8.316, 2.734], [6.637, 5.125, 8.295], [0.818, 12.924, 3.466], [9.648, 0.119, 8.828], [9.546, 11.069, 9.488]], "Sb": [[0.619, 0.26, 6.887], [9.938, 2.447, 13.794], [3.233, 11.664, 6.667], [4.032, 0.481, 4.64], [5.148, 5.703, 0.695], [10.121, 9.21, 13.051], [8.675, 8.021, 10.817], [1.407, 11.039, 1.912], [10.785, 12.551, 7.663], [4.678, 3.619, 8.393], [11.624, 8.583, 7.969], [6.535, 9.794, 1.098], [0.799, 8.613, 3.408], [4.138, 3.406, 13.128], [6.619, 10.015, 11.426], [5.539, 6.831, 6.935], [14.282, 2.651, 3.671], [1.021, 1.874, 0.984], [6.626, 1.915, 12.631], [0.33, 4.227, 8.936]], "Se": [[5.816, 2.309, 5.101], [4.732, 8.213, 9.243], [2.613, 1.648, 11.731], [11.493, 4.706, 3.774], [12.967, 12.379, 9.12], [10.866, 5.627, 13.512], [2.063, 7.675, 1.306], [12.954, 4.299, 7.012], [6.392, 1.817, 10.004], [12.674, 7.496, 10.169], [1.893, 7.514, 11.816], [1.947, 2.133, 5.414], [7.402, 4.423, 1.017], [11.67, 0.343, 3.078], [9.06, 9.596, 5.49], [9.74, 2.659, 11.123], [3.424, 5.431, 6.72], [8.345, 11.148, 13.069], [5.554, 10.795, 5.953], [9.153, 0.052, 0.151], [3.697, 4.717, 10.538], [3.745, 1.517, 1.024], [1.081, 4.288, 0.064], [5.875, 8.124, 3.005], [3.938, 11.358, 2.449], [9.389, 3.017, 6.992], [5.255, 8.674, 13.283], [7.42, 5.938, 11.833], [12.645, 12.02, 0.752], [6.58, 12.504, 9.054], [0.788, 1.598, 9.061], [6.549, 13.911, 2.474], [13.057, 3.843, 11.051], [7.894, 5.788, 4.685], [12.313, 0.574, 6.307], [2.706, 8.66, 5.184], [12.433, 1.594, 13.798], [5.626, 13.718, 12.711], [3.97, 14.134, 7.217], [1.054, 9.383, 8.523], [4.039, 4.574, 2.73], [0.509, 5.206, 3.808], [8.641, 8.074, 0.814], [13.249, 7.65, 6.107], [8.513, 13.499, 5.464]]}}, "structure_relaxed_by_dft": {"cubic_cell_side_angstrom": 14.295, "positions_angstrom": {"Ge": [[8.335, 12.923, 10.589], [1.164, 13.288, 10.94], [10.695, 5.119, 11.019], [11.277, 13.494, 0.298], [7.432, 0.306, 7.684], [12.85, 14.166, 11.428], [7.566, 11.825, 3.649], [4.795, 14.066, 9.906], [11.839, 1.906, 10.268], [11.399, 10.951, 11.01], [1.844, 5.015, 2.25], [8.59, 5.879, 13.979], [2.618, 6.781, 9.168], [3.162, 10.425, 8.854], [7.686, 0.884, 4.046], [4.461, 9.663, 3.964], [0.262, 8.837, 10.597], [2.248, 10.45, 12.776], [11.645, 6.949, 4.545], [3.302, 0.139, 13.149], [13.292, 12.433, 2.975], [11.432, 2.423, 7.823], [9.532, 7.257, 5.639], [10.722, 10.203, 3.719], [9.555, 3.931, 4.817]], "S": [[3.314, 11.602, 10.735], [9.615, 11.485, 2.313], [9.327, 2.27, 3.331], [1.679, 12.87, 13.317], [10.968, 13.033, 12.092], [9.893, 6.978, 7.822], [14.223, 10.442, 12.093], [12.331, 11.398, 4.755], [11.624, 8.347, 2.78], [6.936, 5.666, 8.657], [1.197, 12.366, 3.33], [9.524, 0.077, 8.985], [9.392, 10.985, 9.658]], "Sb": [[0.239, 0.2, 6.664], [10.569, 2.479, 14.086], [3.153, 11.7, 6.467], [3.956, 0.982, 4.759], [5.212, 5.326, 0.578], [9.977, 9.114, 13.317], [8.528, 8.06, 10.97], [1.473, 10.685, 1.477], [10.665, 12.533, 7.751], [5.076, 4.14, 8.035], [11.667, 8.7, 7.89], [6.471, 9.726, 1.204], [0.791, 8.357, 3.065], [3.928, 3.376, 13.117], [6.526, 10.081, 11.687], [6.085, 7.494, 7.28], [0.353, 2.573, 4.765], [0.824, 1.285, 2.127], [6.462, 1.957, 12.462], [0.273, 4.239, 8.868]], "Se": [[6.159, 2.32, 5.145], [4.643, 8.519, 9.386], [2.361, 1.209, 11.283], [11.631, 4.671, 3.841], [12.743, 12.187, 9.227], [10.923, 5.878, 13.43], [2.029, 7.132, 1.126], [12.672, 4.338, 7.163], [6.349, 1.913, 9.843], [12.641, 7.512, 10.038], [1.9, 7.467, 11.525], [2.773, 3.078, 5.634], [7.58, 4.161, 0.98], [12.613, 0.415, 2.89], [9.198, 9.617, 5.502], [9.808, 2.708, 11.511], [4.169, 6.06, 6.404], [8.297, 11.163, 13.332], [5.488, 10.76, 5.856], [9.089, 0.515, 0.286], [3.668, 4.747, 10.125], [3.769, 1.519, 0.719], [0.477, 3.589, 0.89], [5.807, 7.962, 3.061], [4.186, 11.216, 2.202], [9.26, 3.138, 7.076], [5.128, 8.798, 13.479], [7.364, 5.946, 11.982], [13.075, 11.209, 0.987], [6.524, 12.503, 8.8], [0.416, 1.581, 8.832], [6.604, 13.844, 2.47], [13.106, 3.888, 11.081], [7.95, 5.745, 4.719], [11.878, 0.491, 6.412], [2.536, 8.774, 4.969], [12.808, 1.135, 13.639], [5.54, 13.716, 12.536], [3.717, 14.163, 7.179], [0.936, 9.631, 8.457], [4.095, 4.28, 2.712], [0.73, 5.425, 4.246], [8.62, 7.882, 0.997], [13.298, 7.619, 6.112], [8.558, 13.468, 5.457]]}}, "run_times": ["melt and quench on a learned NEP in LAMMPS, and an anneal on PET-MAD-S 1.6, 6 runs (97 to 103 atoms): 699 to 1,122 s each on 4 vCPUs (AMD EPYC, Intel Xeon).", "r²SCAN+rVV10 relaxation in VASP, 6 runs (97 to 103 atoms): 820 to 1,772 s each on 16 vCPUs (AMD EPYC, Intel Xeon).", "r²SCAN response to a field in VASP, 4 runs (97 to 103 atoms): 961 to 1,922 s each on 16 vCPUs (AMD EPYC, Intel Xeon).", "r²SCAN+rVV10 force constants in VASP, 4 runs (97 to 103 atoms): 465 to 779 s each on 16 vCPUs (AMD EPYC).", "r²SCAN+rVV10 elastic constants in VASP, 6 runs (97 to 103 atoms): 582 to 1,053 s each on 16 vCPUs (AMD EPYC, Intel Xeon).", "HSE06 levels in VASP, 4 runs (97 to 103 atoms): 128 to 202 s each on 16 vCPUs (Intel Xeon).", "r²SCAN optical spectrum in VASP, 4 runs (97 to 103 atoms): 528 to 968 s each on 16 vCPUs (AMD EPYC, Intel Xeon)."]}